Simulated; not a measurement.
{"formula": "Na2Ag2ThSe4", "space_group": "C2/m", "property": "effective masses", "method": {"name": "r²SCAN+rVV10 without spin–orbit coupling or phonons, as the bare bands' conductivity masses, averaged over each edge's carriers at 300 K", "program": "The DFT code and BoltzTraP2 26.3.1", "known_error": "We have no test on the bands of thorium, whose masses depend strongly on the functional."}, "notes": ["A carrier's mass is the harmonic mean over directions.", "The distance to the next band is the least at one k-point, among the states within 0.1 eV of the edge.", "In reality an actinide's 5f bands are much changed by spin–orbit coupling and by correlation, which are left out, so the figures for any edge that is made of them are only a rough guide.", "The remaining notes are on the crystal's structure and ground state.", "r²SCAN+rVV10 puts Cu's and Ag's filled d levels too high, so such a compound's gap is typically 0.6 to 1.1 eV too narrow, and can close."], "values": {"electron_mass_mₑ": 0.45, "electron_masses_by_direction_mₑ": {"along b": 0.31, "at 6° from [10−1]": 0.44, "at 27° from the normal to the ab plane": 0.82}, "electron_density_of_states_mass_mₑ": 0.43, "effective_density_of_conduction_states_at_300_K_per_cm3": 7.1e+18, "conduction_bottom_at": "Γ", "distance_to_the_next_conduction_band_eV": 0.24, "hole_mass_mₑ": 0.72, "hole_masses_by_direction_mₑ": {"along b": 0.29, "at 17° from c": 2.2, "at 17° from the normal to the bc plane": 4.2}, "hole_density_of_states_mass_mₑ": 1.2, "effective_density_of_valence_states_at_300_K_per_cm3": 3.4e+19, "valence_top_at": "Γ", "distance_to_the_next_valence_band_eV": 0.47}, "structure": {"cell": {"a": 15.217, "b": 4.205, "c": 7.728, "beta": 115.9}, "sites": [["Na", "4i", 0.1407, 0, 0.5598], ["Ag", "4i", 0.3167, 0, 0.0123], ["Th", "2a", 0, 0, 0], ["Se", "4i", 0.2124, 0, 0.23], ["Se", "4i", 0.4982, 0, 0.7348]], "relaxed_in": "r²SCAN+rVV10", "starting_structure": "a calculated one from the Alexandria database"}, "ground_state": {"method": "r²SCAN+rVV10", "program": "dft", "energy_above_hull_meV_per_atom": 34, "magnetic_order": "none"}, "run_times": {"this_property": ["r²SCAN+rVV10 single point with band energies, 5 runs (9 atoms, 48 k-points): from 10 s (bands at 72 k-points) to 19 s (bands at 320 k-points) on 16 vCPUs (Intel Xeon), summing to 71 s.", "r²SCAN+rVV10 single point with band energies (9 atoms, 48 k-points, bands at 45 k-points): 17 s on 4 vCPUs (Intel Xeon).", "BoltzTraP2, band interpolation and Boltzmann transport (9 atoms, 3 bands, 511 irreducible k-points): 30 s on 4 vCPUs (AMD EPYC).", "Together these used 22 vCPU-minutes."]}}